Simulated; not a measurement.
{"formula": "ScRh3Ga2", "space_group": "Cmmm", "property": "orbital make-up of the electronic states", "method": {"name": "r²SCAN, with Löwdin's projections of the states", "program": "our DFT code", "known_error": "In our tests on 61 crystals, our DFT code and VASP agreed within 0.05 eV on a centre and 1 point on a share nine times in ten, but another choice of orbitals often changes a share by 10 to 60% of itself, and typically moves a centre by 0.1 eV, or by 0.3 for an early metal's d and 0.7 for a metal's p."}, "notes": ["Our DFT code projects the states on free atoms' orbitals, made orthogonal by Löwdin's method, and our own script averages over energy, so counts and shares are approximate.", "A shell's centre is the mean energy of the middle 80% of its filled states, over all its element's atoms, and its marks are the means around their 10% and 90% points. Its count includes its share of the bonds, so a formally empty shell has one too.", "Energies are from the Fermi level, and states are counted down to −12 eV, or −17 for Sc 3d, Ga 4s and Ga 4p. A shell may have gaps between its marks, so its centre is a mean and needn't be a level. Weight in a distant band can pull a mark far out, and the centre too.", "Densities of states are of both spins, and are converged to about 5%, except beside narrow peaks and in dips. Those at the Fermi level are averaged over about 0.1 eV, so beside a steep edge they take in its tail.", "The rest of the states lies in shells that aren't named, such as most elements' outer s, or in no orbital, as between the atoms. Most metals' empty p shells aren't projected on, so their neighbours' counts and shares take in part of that weight.", "The d shell of Sc is wide enough to take in part of the neighbours' states, so its weight in the filled states and at the Fermi level can be too high."], "caution": "The crystal's structure or ground state is in some doubt; see the notes after the results.", "structure": {"cell": {"a": 4.26, "b": 12.729, "c": 3.183}, "sites": [["Sc", "2a", 0, 0, 0], ["Rh", "2c", 0.5, 0, 0.5], ["Rh", "4j", 0, 0.1726, 0.5], ["Ga", "4i", 0, 0.336, 0]], "relaxed_in": "r²SCAN", "starting_structure": "a calculated one from the Alexandria database"}, "values": {"filled_shells": {"Sc 3d": {"electrons_per_atom": 1.8, "centre_eV": -3.19, "lower_mark_eV": -5.6, "upper_mark_eV": -1.0}, "Rh 4d": {"electrons_per_atom": 8.4, "centre_eV": -2.97, "lower_mark_eV": -4.9, "upper_mark_eV": -1.4}, "Ga 4s": {"electrons_per_atom": 1.0, "centre_eV": -7.76, "lower_mark_eV": -9.5, "upper_mark_eV": -4.1}, "Ga 4p": {"electrons_per_atom": 2.1, "centre_eV": -4.06, "lower_mark_eV": -7.3, "upper_mark_eV": -1.3}}, "states_at_the_fermi_level_per_eV_per_atom": 0.31, "mean_states_per_eV_per_atom_in_ranges_from_the_fermi_level": {"−1.5 to 0 eV": 0.39, "−0.3 to 0 eV": 0.29, "0 to 0.3 eV": 0.28, "0 to 1.5 eV": 0.4}, "shares_at_the_fermi_level_percent": {"Rh 4d": 59, "Ga 4p": 19, "Sc 3d": 11, "Ga 4s": 2, "the rest": 8}, "states_at_the_fermi_level_per_eV_per_atom_of_its_element": {"Sc 3d": 0.21, "Rh 4d": 0.37, "Ga 4s": 0.019, "Ga 4p": 0.18}}, "ground_state": {"method": "r²SCAN", "program": "our DFT code", "energy_above_hull_meV_per_atom": 30, "magnetic_order": "none"}, "notes_on_the_results": {"notes": ["Within 1.5 eV of the Fermi level the density of states, per eV and atom and averaged over about 0.1 eV, is highest (1.17) at the lower end of that range. Within 1.5 eV of the Fermi level it is lowest (0.22) at −0.40 eV.", "The remaining notes are on the crystal's structure and ground state.", "Another structure of this formula, one built by analogy with a form of ScRh₃In₂, in space group P-3m1, lies 27 meV per atom below the crystal."]}, "run_times": {"this_property": ["Our DFT code, r²SCAN single point with density of states (6 atoms, 891 k-points, 5,376-point k-mesh for the density of states): 21 s on 16 vCPUs (AMD EPYC)."]}}